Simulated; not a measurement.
{"formula": "KTlCeBr6", "space_group": "P4_2nm", "property": "electric field gradients and quadrupole couplings", "method": {"name": "r²SCAN+rVV10", "program": "dft", "known_error": "In our tests on 74 crystals, 83 quadrupole couplings of various elements lay typically 10% from the measured ones, and within 25% four times in five, though small ones can be far off."}, "notes": ["The gradients are for atoms at rest. Vzz is the tensor's principal value of largest size. A coupling is the size of eQVzz/h, for the isotope's tabulated quadrupole moment Q (Stone, IAEA, INDC(NDS)-0833, 2021). A site's number counts its element's sites in the structure's order.", "Spin–orbit coupling is left out, which can move the gradients at and beside Tl and Ce. In our tests it moved some heavy elements' by next to nothing, and Bi's in Bi₂Se₃ by over half.", "We haven't compared a gradient at Tl with measurement, so the known error doesn't cover it.", "The remaining notes are on the crystal's structure and ground state.", "r²SCAN leaves the 4f electron of trivalent Ce at the Fermi level, which can make an insulator a metal. A partly filled 4f shell has several states in r²SCAN, and a calculation can end in one that is up to 0.1 eV per atom above the lowest.", "Without spin–orbit coupling, the gap in r²SCAN+rVV10 of a halide of Tl or Pb is typically about 10% too narrow."], "caution": "Some of these results are doubtful; see the notes after them.", "values": {"sites": {"K": {"Vzz_1e21_V_per_m2": 0.3, "asymmetry": 0.2, "isotope": "39K", "quadrupole_coupling_size_MHz": 0.434, "highest_NQR_line_MHz": 0.218}, "Tl": {"Vzz_1e21_V_per_m2": 2.43, "asymmetry": 0.18}, "Ce": {"Vzz_1e21_V_per_m2": 2.52, "asymmetry": 0.98}, "Br1": {"Vzz_1e21_V_per_m2": -8.33, "asymmetry": 0.88, "Vzz_axis": "at right angles to c", "isotope": "79Br", "quadrupole_coupling_size_MHz": 62.1, "highest_NQR_line_MHz": 34.8}, "Br2": {"Vzz_1e21_V_per_m2": 11.0, "asymmetry": 0.52, "Vzz_axis": "at 14° to its shortest bond (to Ce)", "isotope": "79Br", "quadrupole_coupling_size_MHz": 81.9, "highest_NQR_line_MHz": 42.8}, "Br3": {"Vzz_1e21_V_per_m2": 11.4, "asymmetry": 0.47, "Vzz_axis": "towards a neighbouring Ce", "isotope": "79Br", "quadrupole_coupling_size_MHz": 85.3, "highest_NQR_line_MHz": 44.2}}}, "structure": {"cell": {"a": 7.196, "c": 13.934}, "sites": [["K", "2a", 0, 0, 0], ["Tl", "2a", 0, 0, 0.3323], ["Ce", "2a", 0, 0, 0.6656], ["Br", "4c", 0.1873, 0.1873, 0.5195], ["Br", "4c", 0.1877, 0.1877, 0.8113], ["Br", "4c", 0.2262, 0.2262, 0.1654]], "relaxed_in": "r²SCAN+rVV10", "starting_structure": "a calculated one from the Alexandria database"}, "ground_state": {"method": "r²SCAN+rVV10", "program": "dft", "energy_above_hull_meV_per_atom": 63, "magnetic_order": "none"}, "notes_on_the_results": {"notes": ["By Löwdin's projections, Br1's p orbital along the axis of Vzz holds 1.86 electrons, and the two across it 1.76 each on average; Br2's p orbital along the axis of Vzz holds 1.68 electrons, and the two across it 1.85 each on average; Br3's p orbital along the axis of Vzz holds 1.69 electrons, and the two across it 1.85 each on average. These counts move charge from anions to cations, so they compare only between sites with like neighbours, and to about 0.03 electron. In our tests an imbalance of under 0.2 electron followed the gradient poorly.", "Where the asymmetry is near 1, Vzz's sign and axis say little.", "The remaining notes are on the crystal's structure and ground state.", "Its Ce comes out tetravalent, with no moment, which is doubtful in a compound without N, O, F or Cl: in our tests Ce was trivalent in all 30 such compounds that had a gap and a measured structure, though most of their formulas ask for that. So the real crystal, if it exists, may have moments on Ce, and then a narrower gap or none, whatever the method's usual error."]}, "run_times": {"this_property": ["r²SCAN+rVV10 single point with electric field gradients (18 atoms, 64 k-points): 3.1 min on 4 vCPUs (Intel Xeon).", "r²SCAN+rVV10 single point (18 atoms, 64 k-points): 97 s on 4 vCPUs (AMD EPYC).", "Together these used 19 vCPU-minutes."]}}